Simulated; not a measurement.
{"formula": "CsCuIrS3", "space_group": "P2_1/m", "property": "relaxed structure and formation energy", "method": {"name": "r²SCAN", "program": "dft", "known_error": "On compounds other than oxides and halides in our tests, it missed measured formation enthalpies by 0.06 eV per atom and volumes by 1.6% on average. Its competing phases and elements may have used any of our builds. Put on one zero, their energies agreed within 0.13 meV per atom in nine of ten, but about one magnetic run in fifty ended in another state."}, "notes": ["A learned potential took the relaxation's first steps, and DFT finished it. No distortion of lower symmetry was looked for, except any that an order of spins or orbitals brings, so the crystal may be unstable against one.", "The values with spin–orbit coupling rest on a further run, with no atom moved. All the others leave it out.", "The hull is built from a list of measured and predicted phases of these elements, in the same method. Most of those were relaxed by a learned potential and then loosely by DFT, which in a few left the potential's cell as it was.", "In our tests the cohesive energies of 22 transition metals missed by 0.4 eV per atom on average, and a compound carries its elements' errors in proportion.", "The states at the Fermi level are averaged over about 0.1 eV.", "A label such as S1 counts that element's sites, in the structure's order.", "The formation energy is relative to bcc Cs, fcc Cu, fcc Ir and orthorhombic S₈.", "Our list of phases has no other structure of this formula, so none was compared."], "values": {"formation_energy_eV_per_atom": -0.692, "energy_above_hull_meV_per_atom": 37, "cohesive_energy_eV_per_atom": 4.12, "band_gap_eV": 0.0, "states_at_fermi_level_per_eV_per_atom": 0.33, "unenhanced_sommerfeld_coefficient_mJ_per_K2_per_mol_of_atoms": 0.78, "density_g_per_cm3": 5.91, "volume_Å3_per_atom": 22.71, "magnetic_order": "none", "formation_energy_with_spin_orbit_eV_per_atom": -0.697, "band_gap_with_spin_orbit_eV": 0.0, "states_at_fermi_level_with_spin_orbit_per_eV_per_atom": 0.34, "dimensions_of_bonding": 3, "is_polar": false, "nearest_neighbours_Å": {"Cu–S": 2.29, "Ir–S": 2.35, "Cs–S": 3.45}, "neighbours": {"Cs": "8 S (7 at 3.45 to 3.59 and 1 at 4.12 Å), 2 Cs at 3.74 Å and 3 Cu (2 at 3.98 and 1 at 3.99 Å) [1 more S at 4.84 Å]", "Cu": "4 S (1 at 2.29, 2 at 2.30 and 1 at 2.32 Å) and 2 Cu at 2.51 Å [CuS₄ tetrahedron, angles 102 to 115°]", "Ir": "6 S at 2.35 to 2.44 Å [IrS₆ octahedron, angles 78 to 102°]", "S1": "1 Cu at 2.29 Å, 2 Ir at 2.42 Å and 3 Cs (2 at 3.48 and 1 at 3.59 Å)", "S2": "3 Ir (1 at 2.35 and 2 at 2.41 Å) and 2 Cs at 3.45 Å", "S3": "3 Cu (2 at 2.30 and 1 at 2.32 Å), 1 Ir at 2.44 Å and 3 Cs (2 at 3.57 and 1 at 4.12 Å)"}, "shortest_distances_of_other_pairs_Å": {"Cu–Ir": 3.09, "Ir–Ir": 3.62}, "lowest_mixture_of_other_formulas": [{"formula": "CsIr4S8", "space_group": "C2/m", "share_of_atoms": 0.542, "formation_energy_eV_per_atom": -0.657, "structure_is_from": "Alexandria"}, {"formula": "CsCuS", "space_group": "Cmcm", "share_of_atoms": 0.25, "formation_energy_eV_per_atom": -0.907, "structure_is_from": "Alexandria"}, {"formula": "CsCu2S2", "space_group": "I4/mmm", "share_of_atoms": 0.208, "formation_energy_eV_per_atom": -0.705, "structure_is_by_analogy": true}], "energy_above_that_mixture_meV_per_atom": 37}, "structure": {"cell": {"a": 8.483, "b": 3.738, "c": 9.528, "beta": 115.56}, "sites": [["Cs", "2e", 0.2413, 0.25, 0.2601], ["Cu", "2e", 0.0749, 0.25, 0.5933], ["Ir", "2e", 0.6774, 0.25, 0.1469], ["S", "2e", 0.1406, 0.25, 0.853], ["S", "2e", 0.5111, 0.25, 0.8754], ["S", "2e", 0.7781, 0.25, 0.4284]], "relaxed_in": "r²SCAN", "before_relaxation": {"source": "a calculated one from the Open Quantum Materials Database", "space_group": "P2_1/m", "cell": {"a": 8.409, "b": 3.776, "c": 9.581, "beta": 115.08}, "sites": [["Cs", "2e", 0.2435, 0.25, 0.2626], ["Cu", "2e", 0.0753, 0.25, 0.5926], ["Ir", "2e", 0.6777, 0.25, 0.1471], ["S", "2e", 0.1394, 0.25, 0.8514], ["S", "2e", 0.5122, 0.25, 0.8773], ["S", "2e", 0.7742, 0.25, 0.4259]]}}, "notes_on_the_results": {"notes": ["Through its 4 S, Cu shares edges with 2 Cu and 2 Ir, and corners with 2 Cu (Cu–S–Cu 108°) and 1 Ir. Through its 6 S, Ir shares edges with 2 Cu and 4 Ir, and a corner with 1 Cu. That count leaves out Cs.", "No lower state came from starting with parallel or opposed spins. The first, coarse run had moments, which died in the relaxation."]}, "run_times": {"relaxation_and_ground_state": ["The learned potential PET-MAD, first guess at the structure, which DFT may not use (12 atoms): 12 s on 4 vCPUs (AMD EPYC).", "r²SCAN single point, 5 runs (12 atoms): from 15 s (120 k-points, light settings) to 20 s (36 k-points, spin-polarised) on 4 vCPUs (Intel Xeon), summing to 85 s.", "r²SCAN single point, 9 runs: from 10 s (12 atoms, 120 k-points, spin-polarised, light settings) to 63 s (24 atoms, 72 k-points, spin-polarised, light settings) on 16 vCPUs (Intel Xeon), summing to 3.9 min.", "r²SCAN relaxation, 2 runs (12 atoms, 144 k-points, spin-polarised, 7 steps): 17 to 54 s each on 16 vCPUs.", "r²SCAN single point with band energies (12 atoms, 168 k-points, bands at 251 k-points): 12 s on 16 vCPUs (AMD EPYC).", "r²SCAN single point with density of states (12 atoms, 72 k-points, 576-point k-mesh for the density of states): 20 s on 16 vCPUs (Intel Xeon).", "r²SCAN+SOC single point with density of states (12 atoms, 72 k-points, 576-point k-mesh for the density of states): 54 s on 16 vCPUs (Intel Xeon).", "Together these used 1.8 vCPU-hours."]}}